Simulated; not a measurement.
{"formula": "PbZr4S8", "space_group": "R-3m", "property": "relaxed structure and formation energy", "method": {"name": "r²SCAN+rVV10", "program": "dft", "known_error": "On compounds with a large volume per atom in our tests, it missed measured formation enthalpies by 0.06 eV per atom and volumes by 1.7% on average. Its competing phases and elements may have used any of our builds. Put on one zero, their energies agreed within 0.13 meV per atom in nine of ten, but about one magnetic run in fifty ended in another state."}, "notes": ["A learned potential took the relaxation's first steps, and DFT finished it. No distortion of lower symmetry was looked for, except any that an order of spins or orbitals brings, so the crystal may be unstable against one.", "The values with spin–orbit coupling rest on a further run, with no atom moved. All the others leave it out. In our tests on four compounds of Pb, formation energies lay 0.12 eV per atom below measured enthalpies on average without the coupling, and 0.03 below with it.", "The hull is built from a list of measured and predicted phases of these elements, in the same method. Most of those were relaxed by a learned potential and then loosely by DFT, which in a few left the potential's cell as it was.", "In our tests the cohesive energies of 22 transition metals missed by 0.4 eV per atom on average, and a compound carries its elements' errors in proportion.", "Without spin–orbit coupling, which lowers free atoms of Tl, Pb, Bi and Po, the cohesive energy is too high.", "The states at the Fermi level are averaged over about 0.1 eV.", "A label such as Zr1 counts that element's sites, in the structure's order.", "Our list of phases has no other structure of this formula, so none was compared."], "values": {"formation_energy_eV_per_atom": -1.629, "energy_above_hull_meV_per_atom": 39, "cohesive_energy_eV_per_atom": 5.6, "band_gap_eV": 0.0, "states_at_fermi_level_per_eV_per_atom": 0.4, "unenhanced_sommerfeld_coefficient_mJ_per_K2_per_mol_of_atoms": 0.94, "density_g_per_cm3": 4.3, "volume_Å3_per_atom": 24.6, "magnetic_order": "none", "formation_energy_with_spin_orbit_eV_per_atom": -1.608, "band_gap_with_spin_orbit_eV": 0.0, "states_at_fermi_level_with_spin_orbit_per_eV_per_atom": 0.42, "dimensions_of_bonding": 3, "is_polar": false, "nearest_neighbours_Å": {"Zr–S": 2.56, "Pb–S": 2.89}, "neighbours": {"Pb": "6 S at 2.89 Å [PbS₆ octahedron, angles 79 to 101°]", "Zr1": "6 S at 2.58 Å [ZrS₆ octahedron]", "Zr2": "6 S (2 at 2.56 and 4 at 2.60 Å) [ZrS₆ octahedron]", "S1": "3 Zr at 2.56 Å", "S2": "3 Zr (1 at 2.58 and 2 at 2.60 Å) and 1 Pb at 2.89 Å"}, "shortest_distances_of_other_pairs_Å": {"Zr–Zr": 3.63}, "lowest_mixture_of_other_formulas": [{"formula": "Zr5S8", "space_group": "R-3m", "share_of_atoms": 0.5, "formation_energy_eV_per_atom": -1.872, "structure_is_by_analogy": true}, {"formula": "PbZrS3", "space_group": "Pnma", "share_of_atoms": 0.385, "formation_energy_eV_per_atom": -1.365, "structure_is_from": "the Materials Project"}, {"formula": "ZrS2", "space_group": "P-3m1", "share_of_atoms": 0.115, "formation_energy_eV_per_atom": -1.796, "structure_is_from": "the Materials Project"}], "energy_above_that_mixture_meV_per_atom": 39}, "structure": {"cell": {"a": 7.27, "c": 20.961}, "sites": [["Pb", "3a", 0, 0, 0], ["Zr", "3b", 0, 0, 0.5], ["Zr", "9d", 0.5, 0, 0.5], ["S", "6c", 0, 0, 0.237], ["S", "18h", 0.1656, 0.8344, 0.5725]], "relaxed_in": "r²SCAN+rVV10", "before_relaxation": {"source": "a calculated one from the Alexandria database", "space_group": "R-3m", "cell": {"a": 7.294, "c": 21.479}, "sites": [["Pb", "3a", 0, 0, 0], ["Zr", "3b", 0, 0, 0.5], ["Zr", "9d", 0.5, 0, 0.5], ["S", "6c", 0, 0, 0.2357], ["S", "18h", 0.1659, 0.8341, 0.5717]]}}, "notes_on_the_results": {"notes": ["Through its 6 S, Pb shares edges with 6 Zr, and corners with 6 Zr. Through its 6 S, Zr1 shares edges with 6 Zr, and corners with 6 Pb. Through its 6 S, Zr2 shares edges with 2 Pb and 6 Zr.", "The formation energy is relative to fcc Pb, ω-Zr (lower in r²SCAN+rVV10 than its usual form) and orthorhombic S₈.", "The relaxed crystal is itself among the listed phases, one from Alexandria.", "No lower state came from starting with parallel or opposed spins."]}, "run_times": {"relaxation_and_ground_state": ["The learned potential PET-MAD, first guess at the structure, which DFT may not use (13 atoms): 16 s on 4 vCPUs (AMD EPYC).", "r²SCAN+rVV10 single point, 3 runs (13 atoms): from 6 s (100 k-points, spin-polarised, light settings) to 10 s (3×3×3 k-mesh, spin-polarised) on 16 vCPUs, summing to 22 s.", "r²SCAN+rVV10 single point (13 atoms, 100 k-points, light settings): 3 s on one H100 GPU.", "r²SCAN+rVV10 single point, 7 runs (spin-polarised, light settings): from 13 s to 38 s (both of those: 13 atoms, 100 k-points) on 4 vCPUs, summing to 2.7 min.", "r²SCAN+rVV10 relaxation (13 atoms, 5×5×5 k-mesh, 5 steps): 6 s on 16 vCPUs (AMD EPYC).", "r²SCAN+rVV10 single point with band energies (13 atoms, 196 k-points, bands at 90 k-points): 19 s on 4 vCPUs (AMD EPYC 9R45).", "r²SCAN+rVV10 single point with density of states (13 atoms, 4×4×4 k-mesh, 8×8×8 k-mesh for the density of states): 5 s on 16 vCPUs (AMD EPYC).", "r²SCAN+rVV10+SOC single point with density of states (13 atoms, 4×4×4 k-mesh, 8×8×8 k-mesh for the density of states): 3 s on one H100 GPU.", "Together these used 22 vCPU-minutes and 6 s of an H100."]}}